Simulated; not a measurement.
{"formula": "Rb3TlO2", "space_group": "Pmmn", "property": "band gap", "method": {"name": "HSE06, without phonons or spin–orbit coupling, but for the values that name the coupling", "program": "dft", "known_error": "In our tests on 150 semiconductors to which it gave 1 to 4 eV, HSE06 missed the measured gap by 0.3 eV on average, and was up to about 1 eV too narrow in ionic ones."}, "notes": ["The change that spin–orbit coupling makes to the gap is from HSE06 made self-consistent with it.", "Coordinates of k are in the reciprocal axes of the conventional cell."], "values": {"band_gap_eV": 1.63, "gap_type": "indirect", "valence_top_at": "zone-boundary point k = (0.5, 0.5, 0.5)", "conduction_bottom_at": "zone-boundary point k = (0.5, 0, 0)", "least_direct_gap_eV": 1.71, "least_direct_gap_at": "zone-boundary point k = (0.5, 0.5, 0)", "band_gap_with_spin_orbit_eV": 1.66, "least_direct_gap_with_spin_orbit_eV": 1.74}, "structure": {"origin_choice": 2, "cell": {"a": 4.143, "b": 12.452, "c": 6.271}, "sites": [["Rb", "2a", 0.25, 0.25, 0.0671], ["Rb", "4e", 0.25, 0.5101, 0.7573], ["Tl", "2b", 0.25, 0.75, 0.3799], ["O", "4e", 0.25, 0.6207, 0.1406]], "relaxed_in": "r²SCAN+rVV10", "starting_structure": "a calculated one from the Alexandria database"}, "ground_state": {"method": "r²SCAN+rVV10", "program": "dft", "energy_above_hull_meV_per_atom": 0, "band_gap_eV": 1.16, "band_gap_with_spin_orbit_eV": 1.18, "magnetic_order": "none"}, "notes_on_the_results": {"notes": ["The remaining notes are on the crystal's structure and ground state.", "The crystal's relaxation began in space group P-1 with 12 atoms in the primitive cell, and ended within 0.03 Å of the higher symmetry of space group Pmmn."]}, "run_times": {"this_property": ["HSE06 single point with band energies (12 atoms, 60 k-points, bands at 4 k-points): 71 s on 32 vCPUs (Intel Xeon).", "HSE06 single point with band energies (12 atoms, 12 k-points, bands at 3 k-points): 10 s on 16 vCPUs (Intel Xeon).", "HSE06+SOC single point with band energies (12 atoms, 12 k-points, bands at 3 k-points): 73 s on 16 vCPUs (Intel Xeon).", "Together these used 60 vCPU-minutes."]}}